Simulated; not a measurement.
{"step": "MoO(PhEt)* → Mo(PhEt)* + O*", "abbreviations": {"PhEt": "ethylbenzene, C8H10"}, "face": "Mo(110)", "about": "Part of a network of reactions for the thermal atomic layer deposition of Mo on itself. The slab was cut from the crystal at rev-vdW-DF2's lattice (a = 3.149 Å), and is 6.7 Å thick, with its lowest 50% of atoms held. In rev-vdW-DF2's tests of this slab with Cl, CO and an adatom, a finer k-mesh than the energies' moved an energy of adsorption by up to 0.03 eV (1.5%), a wider cell (where the site was the same) by 0.02 eV (0.8%), and more held layers by 0.02 eV (0.9%), where the percentages are of those energies' mean size. ", "method": "Plane-wave PAW DFT in our DFT code. rev-vdW-DF2 made the structures and vibrations, from starts that learned potentials proposed, and r²SCAN+rVV10, optB88-vdW and RPBE are single points on those structures. optB88-vdW is close kin to rev-vdW-DF2, so their agreement shows little, and RPBE has no dispersion, so it binds large fragments too weakly. A star marks what is adsorbed. Each fragment is alone in its cell on a clean face, where a film that grows is crowded and rough. Energies are electronic, with no zero-point energy unless they say so. The slab is Mo100, with its lowest 50 atoms held, in a cell of 1.75 nm² by 27.5 Å, with a dipole correction. Its k-mesh is 2×2 shifted for structures and 3×3 for energies, which are extrapolated from a Gaussian smearing of 0.2 eV. Each energy had a search for lower electronic states. rev-vdW-DF2's also tested for a magnet, and the other methods have spin only where it found one. Wavenumbers are with the slab held still, so by the reduced mass the stretch of a bond to one of its atoms is too low, by up to about half where that atom is much the lighter. Reactants and products are each at their lowest found, and apart, from runs that aren't among those timed here. Atoms count as bonded within 1.22 times the sum of their covalent radii plus 0.1 Å, and hollows of different stacking aren't told apart.", "search": "The learned potential PET-MAD began 18 scans and 40 guesses with the bonds half made, and refined the lowest, which it also tried at 24 other places. Another learned potential climbed from 32 copies of the lowest tops. DFT tried 4 of the lowest paths, and a lower one may exist. Moves between sites and conformers are taken to be faster than the step. One calculator jumped between all these structures, which is the likely cause of any warning on its trajectory's energy.", "known_errors": ["Against 15 barriers of small molecules on Ru, Rh, Ir and NiAl, derived from measurements (three are those of functionals that match molecular beams, one of them RPBE), the mean absolute error was 0.41 eV (46% of the mean size) in rev-vdW-DF2, 0.50 (55%) in r²SCAN+rVV10, 0.35 (39%) in optB88-vdW and 0.16 (18%) in RPBE. On average rev-vdW-DF2 put the 7 from the gas 0.56 eV (77%) too low, the 5 splittings on the surface 0.29 eV (31%) too low and the 3 recombinations 0.28 eV (22%) too high. In rev-vdW-DF2, 29 differences between them of over 0.2 eV (0.87 on average) were 58% off, and 86% had the right sign. So rev-vdW-DF2 missed our pass mark (0.2 eV and 25%, with differences under 50% off and 85% right in sign). RPBE met it. Trends between faces are barely tested. No measured case had a halogen, a precursor or a large ligand, or was on Mo or a silicide.", "In all 26 whole reactions that were checked against tabulated enthalpies (of metal halides, carbonyls and RuO₄), all four methods put the way from the gaseous precursor to the film too far uphill, by a mean 1.6 to 1.9 eV a molecule (47% to 57% of the mean size). Their spread doesn't show this error, and how it's shared among the steps is unknown.", "A random 162 steps were searched again on PET-MAD alone, about three times as hard and from another seed. In rev-vdW-DF2 its top was over 0.1 eV lower (about 14% of a typical barrier) in 24, and that much higher in 11. Only 10 of the lower ones were converged saddles that lead to the products, and those were at most 0.5 eV lower.", "As a test of the program alone, VASP made r²SCAN+rVV10 single points on the same structures for 1099 steps of smaller fragments without spin. Its barriers differed from our DFT code's by a mean 0.004 eV (0.6% of their mean size), and by at most 0.03."], "outcome": "The top is a saddle that was converged on DFT's forces, with a negative curvature along its mode. DFT relaxations from its two sides gave the structures before and after it. Those could stop at 0.05 eV/Å, so either may be a shelf and no true minimum.", "top_above_the_reactants_eV": {"rev-vdW-DF2": 0.79, "r²SCAN+rVV10": 0.83, "optB88-vdW": 0.75, "RPBE": 0.6, "range": "0.23 eV, 31% of their mean size (0.08 eV without RPBE)"}, "reaction_energy_eV": {"rev-vdW-DF2": -0.15, "r²SCAN+rVV10": -0.17, "optB88-vdW": -0.18, "RPBE": -0.27, "range": "0.12 eV, 62% of their mean size (0.03 eV without RPBE)", "signs": "agree"}, "rates": {"about": "By transition-state theory, at kT/h over the highest in free energy of the top and the two sides, with no tunnelling, diffusion or count of equivalent paths. Where two fragments meet, a constant is per site, and is to be multiplied by both coverages. The adsorbate's atoms vibrate harmonically on a rigid slab, with imaginary modes and those under 50 cm⁻¹ raised to that, which understates the entropy of what is loosely bound.", "°C": [200, 300, 400], "forward": {"rev-vdW-DF2_zero_point_change_to_the_top_eV": 0.0, "rev-vdW-DF2_prefactor_over_the_top_at_300_°C_per_s": "6.1e+12", "log10_rate_constant_per_s": {"rev-vdW-DF2": [4.4, 5.9, 6.9], "r²SCAN+rVV10": [3.9, 5.5, 6.6], "optB88-vdW": [4.7, 6.2, 7.2], "RPBE": [6.3, 7.5, 8.3], "range": [2.4, 2.0, 1.7], "range_without_RPBE": [0.8, 0.7, 0.6]}}, "backward": {"rev-vdW-DF2_zero_point_change_to_the_top_eV": -0.01, "rev-vdW-DF2_prefactor_over_the_top_at_300_°C_per_s": "5.4e+12", "log10_rate_constant_per_s": {"rev-vdW-DF2": [2.8, 4.6, 5.8], "r²SCAN+rVV10": [2.1, 4.0, 5.3], "optB88-vdW": [2.8, 4.6, 5.8], "RPBE": [3.6, 5.2, 6.3], "range": [1.5, 1.2, 1.0], "range_without_RPBE": [0.7, 0.6, 0.5]}}}, "in_rev-vdW-DF2": {"apart": {"MoO(PhEt)*": "Mo to 4 Mo; C to 1 Mo (×3); C to 3 Mo; C to 2 Mo (×2); O to 3 Mo", "Mo(PhEt)*": "Mo to 4 Mo; C to 1 Mo (×3); C to 3 Mo; C to 2 Mo (×2)", "O*": "O to 3 Mo"}, "along_the_path": {"before": {"eV_against_the_top_on_the_structures_mesh": -0.31, "parting_Mo1–O20_Å": 2.3, "bonded": "Mo to 4 Mo; C to 1 Mo (×3); C to 2 Mo (×2); O to 3 Mo"}, "top": {"eV_against_the_top_on_the_structures_mesh": 0.0, "parting_Mo1–O20_Å": 3.22, "bonded": "Mo to 4 Mo; C to 1 Mo (×3); C to 2 Mo; H to 1 Mo; O to 3 Mo"}, "after": {"eV_against_the_top_on_the_structures_mesh": -0.13, "parting_Mo1–O20_Å": 3.6, "bonded": "Mo to 4 Mo; C to 1 Mo (×2); C to 2 Mo (×2); O to 3 Mo"}}, "at_the_top": {"bonds_to_the_slab_Å": {"Mo1–Mo(s)": [2.42, 2.48, 2.65, 2.95], "C10–Mo(s)": [2.4], "C12–Mo(s)": [2.36, 2.59], "H13–Mo(s)": [2.11], "C14–Mo(s)": [2.2], "C16–Mo(s)": [2.43], "O20–Mo(s)": [2.01, 2.04, 2.08]}, "own_bonds_Å": {"Mo1–C6": 2.58, "C2–C6": 1.53, "Mo1–H7": 2.12, "C6–H7": 1.16, "Mo1–C9": 2.23, "C6–C9": 1.51, "C9–C10": 1.45, "C10–C12": 1.46, "C12–C14": 1.47, "C14–C16": 1.45, "Mo1–C18": 2.39, "C9–C18": 1.43, "C16–C18": 1.48}, "bader_charge_e": -1.75, "bader_charges_e": {"Mo1": 0.3, "C2": 0.04, "C6": -0.0, "C9": -0.14, "C10": -0.17, "C12": -0.28, "C14": -0.19, "C16": -0.19, "C18": -0.16, "O20": -1.09}, "work_function_eV": {"clean": 4.84, "with_it": 4.0}, "d_band_centre_of_the_bonded_atoms_when_clean_eV": -0.2, "largest_move_of_a_slab_atom_Å": 0.21, "wavenumbers_cm-1": "35 42 80 85 117 137 163 194 211 231 264 273 313 344 358 366 395 482 488 538 544 604 681 701 714 755 774 833 891 907 943 965 1006 1038 1051 1081 1106 1144 1219 1249 1273 1305 1316 1323 1365 1384 1409 1421 1444 1458 2376 2595 2953 2975 2978 3016 3022 3028 3030 3079", "structure_Å": "Mo1 0.00 0.00 1.84; C2 -1.06 1.97 4.99; H3 -1.18 2.83 4.33; H4 -0.27 2.21 5.71; H5 -2.00 1.82 5.55; C6 -0.71 0.70 4.22; H7 0.29 0.97 3.70; H8 -0.44 -0.12 4.90; C9 -1.74 0.21 3.23; C10 -2.62 1.13 2.54; H11 -2.64 2.17 2.85; C12 -3.84 0.58 1.97; H13 -4.73 1.27 2.10; C14 -4.17 -0.84 2.17; H15 -5.14 -1.10 2.61; C16 -3.03 -1.72 2.28; H17 -3.23 -2.77 2.56; C18 -1.81 -1.17 2.88; H19 -1.20 -1.88 3.45; O20 3.14 -0.40 1.28; Mo(s) -1.16 -1.32 0.09; Mo(s) -2.09 1.29 0.21; Mo(s) 1.62 -1.27 0.17; Mo(s) 0.63 1.42 -0.02; Mo(s) -4.86 1.36 -0.01; Mo(s) -3.88 -1.31 0.04; Mo(s) 4.40 -1.35 0.03; Mo(s) 3.36 1.26 0.11"}}, "notes": ["Whatever has over nine atoms other than H is in a wider cell than the rest. Each energy is taken against its own cell's clean slab."], "doubts": ["Some of these results are doubtful; see the notes after them."], "notes_on_the_results": {"doubts": ["MoO(PhEt)* has a ring that lies on the slab, and holds its Mo by only one carbon, so it's well on the way to splitting.", "Mo(PhEt)* has a ring that lies on the slab, and holds its Mo by only one carbon, so it's well on the way to splitting.", "On a rigid slab the saddle has no imaginary mode, so its lowest one is left out of the rates."]}, "run_times": ["a search for a fragment's poses with the learned potential PET-MAD (120 atoms): 990 s on 16 vCPUs (AMD EPYC).", "a search for a step's saddles with the learned potential PET-MAD (120 atoms): 922 s on 16 vCPUs (AMD EPYC).", "rev-vdW-DF2 search for a saddle and its ends in our DFT code, with the learned potential PET-MAD choosing the steps, 2 runs (120 atoms): 1,843 to 3,894 s each on 16 vCPUs (AMD EPYC).", "rev-vdW-DF2 relaxation of a slab in our DFT code (100 atoms): 112 s on 16 vCPUs (AMD EPYC).", "rev-vdW-DF2 single point on a slab in our DFT code, with a search for lower electronic states, 2 runs (100 atoms): 46 to 698 s each on 16 vCPUs (AMD EPYC).", "r²SCAN+rVV10 single point on a slab in our DFT code, with a search for lower electronic states, 2 runs (100 to 120 atoms): 342 to 408 s each on 16 vCPUs (AMD EPYC).", "optB88-vdW single point on a slab in our DFT code, with a search for lower electronic states, 2 runs (100 to 120 atoms): 82 to 258 s each on 16 vCPUs (AMD EPYC, Intel Xeon).", "RPBE single point on a slab in our DFT code, with a search for lower electronic states, 2 runs (100 to 120 atoms): 78 to 138 s each on 16 vCPUs (AMD EPYC).", "searches for saddles and their ends with a learned potential, and not DFT (120 atoms): 17 s on one shared H100.", "a run of our DFT code that needed more memory (120 atoms): 436 s on 16 vCPUs (AMD EPYC).", "rev-vdW-DF2 single point on a slab in our DFT code, with a search for lower electronic states (120 atoms): 382 s on 32 vCPUs (AMD EPYC).", "rev-vdW-DF2 force constants of an adsorbate by finite differences in our DFT code, 4 runs (120 atoms): 1,449 to 2,197 s each on 16 vCPUs (AMD EPYC)."]}